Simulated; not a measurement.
{"formula": "Sr3Ca5Mn3Fe5O24", "space_group": "P1", "property": "magnetic moments under pressure", "method": {"name": "r²SCAN+U (U = 1.7 eV on Mn and 2.5 eV on Fe), from cells of slightly less and more volume with the shape and atoms relaxed, at 0 K", "program": "dft", "known_error": "In our tests of r²SCAN on three strongly magnetic metals, the net moment's fall with pressure was within 12% of the measured one in two of them, but three times too small in YFe₂, and in 29 crystals whose d ln m/d ln V was 1 or more, another meta-GGA found no magnetic order in half, and typically differed by a factor of two in the rest."}, "notes": ["The remaining notes are on the crystal's structure and ground state.", "r²SCAN+U can choose the wrong magnetic order, or give one to a crystal that really has none."], "caution": "The crystal's structure or ground state is in some doubt; see the notes after the results.", "structure": {"cell": {"a": 7.572, "b": 7.567, "c": 7.607, "alpha": 90.08, "beta": 90.01, "gamma": 89.99}, "sites": [["Sr", "1a", 0, 0, 0], ["Sr", "1a", 0.0001, 0.4981, 0.4976], ["Sr", "1a", 1.0005, -0.0041, 0.5], ["Ca", "1a", -0.0002, 0.4894, 0.0016], ["Ca", "1a", 0.4997, 0.5209, 0.0225], ["Ca", "1a", 0.4999, 0.514, 0.5252], ["Ca", "1a", 0.4995, 1.0203, 0.0255], ["Ca", "1a", 0.5004, 1.0171, 0.5198], ["Mn", "1a", 0.2534, 0.2577, 0.258], ["Mn", "1a", 0.2542, 0.7541, 0.2584], ["Mn", "1a", 0.746, 0.7541, 0.2583], ["Fe", "1a", 0.2533, 0.2555, 0.7606], ["Fe", "1a", 0.2534, 0.7546, 0.7607], ["Fe", "1a", 0.7468, 0.2574, 0.2583], ["Fe", "1a", 0.7467, 0.255, 0.7608], ["Fe", "1a", 0.7469, 0.7543, 0.7606], ["O", "1a", -0.0003, 0.7271, 0.7892], ["O", "1a", 0.0007, 0.7831, 0.2382], ["O", "1a", 0.0015, 0.2298, 0.2733], ["O", "1a", 0.2366, 0.2299, 0.0104], ["O", "1a", 0.2174, 0.5059, 0.2226], ["O", "1a", 0.2807, 0.5052, 0.788], ["O", "1a", 0.2879, 0.7837, 0.0111], ["O", "1a", 0.2315, 1.0039, 0.7343], ["O", "1a", 0.2773, 0.283, 0.507], ["O", "1a", 0.2318, 0.7284, 0.5075], ["O", "1a", 0.2914, 1.0047, 0.2855], ["O", "1a", 0.4987, 0.2902, 0.2322], ["O", "1a", 0.4997, 0.7082, 0.2839], ["O", "1a", 0.5003, 0.7762, 0.7241], ["O", "1a", 0.5024, 0.2215, 0.7775], ["O", "1a", 0.7232, 0.2812, 0.5111], ["O", "1a", 0.7685, 0.7299, 0.5075], ["O", "1a", 0.7109, 1.0037, 0.283], ["O", "1a", 0.7698, 0.0055, 0.7347], ["O", "1a", 0.7638, 0.2321, 1.0064], ["O", "1a", 0.7178, 0.5035, 0.7871], ["O", "1a", 0.7817, 0.5075, 0.2251], ["O", "1a", 0.7124, 0.7828, 0.011], ["O", "1a", 0.9974, 0.2795, 0.7484]], "relaxed_in": "r²SCAN+U (U = 1.7 eV on Mn and 2.5 eV on Fe)", "starting_structure": "a calculated one from the Materials Project"}, "values": {"log_moment_slope_with_log_volume": 0.38, "hydrostatic_bulk_modulus_GPa": 170}, "ground_state": {"method": "r²SCAN+U", "program": "dft", "energy_above_hull_meV_per_atom": 28, "magnetic_order": "ferromagnetic", "kind_of_order_is_decided_in_this_method": false}, "notes_on_the_results": {"notes": ["With 2% less and more volume (steps of 0.02 in ln V), and the shape and atoms relaxed, in the same magnetic order, the pressure changes by +3.56 and −3.24 GPa, which is a bulk modulus of 170 GPa. Each 1% of volume changes a by 0.33%, b by 0.34% and c by 0.33%, and the angles too.", "The integral of the spin density's size, which is 0.79 μB per atom, changes by −0.74% when squeezed and by +0.80% when stretched, so d ln m/d ln V is 0.38. The net moment doesn't change.", "The remaining notes are on the crystal's structure and ground state.", "The crystal's relaxation moved far from the starting structure.", "The magnetic order is undecided, since the lowest states are too close to rank with confidence.", "The crystal comes out as a metal with its U, which suits insulators: a U favours moments, and an order of charges or orbitals that would open a gap can be missed."]}, "run_times": {"this_property": ["r²SCAN+U relaxation in a fixed cell, 9 runs (40 atoms, 200 k-points, spin-polarised): from 8.5 min to 19 min (both of those: 5 steps) on 16 vCPUs, summing to 2.2 h."]}}